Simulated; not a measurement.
{"formula": "Ti4Mn2Ga5", "space_group": "P2/m", "property": "magnetic ground state among collinear orders", "method": {"name": "r²SCAN", "program": "dft", "known_error": "On metals of V to Ni other than oxides and halides in our tests, it told rightly whether a magnet has a net moment or is an antiferromagnet in 82 of 96, made strong magnets' net moments 14% too large on average, and gave moments to 13 of 22 that have no magnetic order. Its competing phases and elements may have used any of our builds. Put on one zero, their energies agreed within 0.13 meV per atom in nine of ten, but about one magnetic run in fifty ended in another state."}, "notes": ["The moments are spins alone, and a site's is that within a sphere whose radius is about 0.4 of its atom's shortest bond.", "Plain r²SCAN's moments in the antiferromagnetic metals that we tested were about right where the measured ones are large, but 1 to 2 μB too high where those are about 2 μB or less. Plain r²SCAN also gives moments, small or large, to many metals that have no magnetic order."], "caution": "Some of these results are doubtful; see the notes after them.", "structure": {"cell": {"a": 6.831, "b": 2.824, "c": 8.924, "beta": 95.25}, "sites": [["Ti", "2m", 0.2046, 0, 0.5585], ["Ti", "2m", 0.3388, 0, 0.1091], ["Mn", "2n", 0.4455, 0.5, 0.3699], ["Ga", "1b", 0, 0.5, 0], ["Ga", "2n", 0.0769, 0.5, 0.2959], ["Ga", "2n", 0.31, 0.5, 0.8342]], "relaxed_in": "r²SCAN", "starting_structure": "a calculated one from the Alexandria database"}, "values": {"magnetic_order": "antiferromagnetic", "kind_of_order_is_decided_in_this_method": true, "net_moment_μB_per_formula_unit": 0.0, "site_moments_μB": {"Mn": [3.29, -3.29]}, "list_of_orders": [{"order": "parallel spins on Mn with Ti2 opposed", "energy_meV_per_magnetic_atom": 0}, {"order": "spins opposed in none of the Mn–Mn pairs at 2.49 Å, all at 6.56 Å and none at 6.70 Å", "energy_meV_per_magnetic_atom": 2.1}, {"order": "spins opposed in none of the Mn–Mn pairs at 2.49 Å, none at 6.56 Å and all at 6.70 Å", "energy_meV_per_magnetic_atom": 20}, {"order": "spins opposed in none of the Mn–Mn pairs at 2.49 Å, all at 6.56 Å and all at 6.70 Å", "energy_meV_per_magnetic_atom": 24}, {"order": "the ground state's order (spins opposed in all of the Mn–Mn pairs at 2.49 Å, none at 6.56 Å and none at 6.70 Å)", "energy_meV_per_magnetic_atom": 31}]}, "ground_state": {"method": "r²SCAN", "program": "dft", "energy_above_hull_meV_per_atom": 120}, "notes_on_the_results": {"notes": ["By their coarse meshes of k-points, the list's energies can be several meV off.", "The crystal's relaxation moved far from the starting structure.", "Spins are opposed in all of the Mn–Mn pairs at 2.37 Å and in all at 2.82 Å. The spins form (111) layers 0.9 to 1.6 Å apart, two up and two down.", "This is the lowest state found from 18 collinear starts. The list's distances and energies, per Mn, are from rougher runs with fewer k-points, on the structure relaxed from parallel spins. With the two compared states relaxed and with the full k-points, this state lies 16.7 meV per Mn below the state whose large Mn spins are parallel. The list leaves out further states, from +34 up.", "This order ends lower than in the list, after a relaxation that strains the crystal by up to 1.1% and shifts atoms by up to 0.08 Å."]}}